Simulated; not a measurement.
{"material": "amorphous Al₄₃Si₃₄Y₂₃ oxide", "nominal_atomic_percent": {"Al": 16.1, "O": 62.55, "Si": 12.73, "Y": 8.61}, "how_its_cells_were_made": "The learned potential PET-MAD-S 1.6 cooled 6 melts of about 101 atoms (starting temperature 3500 to 4100 K) at 78 to 90 K/ps, with its pressure corrected to DFT's, to 45% of their starting temperature, and then to 300 K in a few ps. VASP, in r²SCAN+rVV10 without spin, then relaxed each glass's atoms and volume at 0 K. Springs kept the hot anions from pairing. So fast a quench leaves more disorder than a real glass has, and the composition may really crystallise or unmix.", "cell": "Number 6 of 6. One cell's values scatter about the glass's.", "atoms_in_the_cell": {"Al": 17, "O": 65, "Si": 13, "Y": 9}, "structure": {"method": "A learned potential's quench, last relaxed in r²SCAN+rVV10 by our DFT code.", "cubic_cell_side_angstrom": 10.804, "positions_angstrom": {"Al": [[9.78, 8.46, 7.25], [2.3, 1.66, 6.19], [10.35, 0.7, 0.14], [3.59, 0.08, 3.4], [0.9, 8.51, 9.58], [8.88, 2.21, 2.47], [7.53, 4.44, 9.33], [1.59, 5.45, 2.68], [0.63, 6.38, 5.52], [4.16, 1.49, 8.7], [4.66, 2.98, 5.82], [0.87, 0.68, 8.43], [6.77, 8.29, 3.77], [1.82, 9.21, 6.55], [1.4, 8.73, 3.45], [7.58, 10.64, 6.38], [5.19, 8.58, 6.86]], "O": [[8.22, 3.86, 2.27], [10.34, 1.88, 1.57], [2.84, 4.91, 8.18], [4.84, 2.96, 4.09], [8.39, 3.32, 8.3], [8.93, 8.33, 8.82], [9.16, 9.77, 6.2], [7.68, 0.84, 7.79], [2.72, 4.08, 2.77], [7.34, 1.35, 2.29], [2.95, 3.54, 5.93], [6.68, 9.43, 7.2], [10.16, 1.56, 7.75], [0.21, 10.18, 9.54], [4.33, 1.72, 7.0], [3.04, 1.11, 2.03], [5.29, 0.13, 2.96], [7.43, 6.26, 6.72], [0.92, 1.6, 10.11], [0.32, 6.79, 9.76], [2.55, 6.05, 0.17], [1.45, 0.09, 6.81], [2.71, 8.36, 9.62], [5.54, 0.9, 9.66], [0.56, 4.79, 6.6], [3.17, 9.18, 3.25], [7.12, 5.86, 1.44], [4.67, 5.66, 3.62], [1.86, 2.28, 8.0], [0.88, 2.27, 5.26], [1.04, 8.63, 0.75], [4.92, 6.81, 0.28], [1.16, 8.25, 5.15], [7.19, 7.97, 10.58], [4.99, 8.86, 8.79], [9.78, 7.01, 6.13], [5.34, 3.8, 1.81], [9.45, 1.75, 4.07], [6.99, 3.58, 10.74], [0.91, 10.47, 3.39], [3.01, 0.98, 4.72], [10.43, 8.26, 2.94], [2.39, 6.11, 5.84], [9.7, 10.17, 1.19], [4.24, 9.86, 0.32], [7.67, 9.78, 3.44], [4.93, 6.75, 7.02], [2.19, 7.07, 2.9], [0.37, 5.38, 1.35], [8.85, 4.81, 4.92], [0.69, 8.43, 7.71], [3.44, 2.58, 10.0], [8.55, 5.76, 9.77], [1.03, 4.14, 9.96], [9.39, 7.53, 0.76], [3.08, 0.07, 8.89], [5.65, 8.39, 5.06], [8.01, 7.08, 4.15], [6.97, 0.77, 5.04], [8.82, 1.09, 10.04], [5.96, 8.05, 2.25], [6.05, 5.21, 8.7], [0.34, 5.57, 3.94], [3.5, 8.86, 6.46], [5.77, 4.22, 6.29]], "Si": [[8.78, 1.76, 8.57], [1.03, 5.62, 10.64], [6.78, 0.38, 3.47], [6.02, 5.54, 7.1], [2.21, 4.73, 6.73], [4.35, 4.17, 3.16], [6.3, 7.2, 0.94], [6.87, 4.22, 1.39], [8.45, 6.23, 5.49], [8.68, 7.3, 10.07], [3.78, 9.61, 9.58], [1.86, 2.82, 9.57], [10.35, 8.73, 1.37]], "Y": [[3.76, 7.34, 4.66], [9.35, 5.84, 2.66], [4.82, 1.41, 0.93], [3.26, 8.01, 1.2], [9.76, 10.36, 4.13], [6.94, 10.07, 9.3], [1.32, 1.87, 3.17], [9.95, 3.11, 5.98], [3.98, 6.38, 9.16]]}}, "density": {"method": "The volume that VASP's r²SCAN+rVV10 gave after the learned potential's quench.", "known_error": "It was 4% from the measured density (root mean square) in 45 oxide glasses and dense films.", "g_per_cm3": 3.51}, "thermal_conductivity": {"method": "Calculated by the harmonic theory of Allen and Feldman, in r²SCAN+rVV10 without spin, by our plane-wave PAW DFT code. That relaxed the cell's atoms again at its volume, to 0.003 eV/Å, and found its force constants by perturbation theory, at 500 eV and Γ. They were interpolated to 4×4×4 wavevectors, with the long-ranged forces of the Born charges. A mode's diffusivity sums its couplings to the others by the heat flux, and we gave that sum's delta function a Gaussian's standard deviation of 1.3 meV, which is four spacings of the lower half of the modes. The modes have Bose–Einstein statistics, and the structure is frozen at every temperature. Anharmonicity, the long free paths of sound waves, any electrons' heat and a film's interfaces are left out.", "known_error": "It usually reads low, and it failed its check on films. For about 55 bulk oxide glasses at room temperature, it gave a median 0.8 of the measured value, and 0.65 to 1.1 for eight in ten. About a quarter of those were measured as diffusivities, which we multiplied by our own heat capacities. For 19 oxide and nitride films the median was 0.8 too, but that range was 0.5 to 1.6, and it predicted the changes between one laboratory's films no better than assuming none. In–Zn and In–Ga–Zn oxides read 0.45 to 0.75, and no oxide of Hf or Zr could be checked. Other temperatures are nearly unchecked, and the cold values can be much lower still, as Si₃N₄'s was at 100 K.", "at_300_k_w_per_m_k": 1.0, "along_x_y_and_z_at_300_k_w_per_m_k": [0.995, 0.985, 1.03], "by_temperature_w_per_m_k": {"100 K": 0.45, "150 K": 0.659, "200 K": 0.812, "250 K": 0.923, "300 K": 1.0, "400 K": 1.11, "500 K": 1.17, "600 K": 1.21}}, "dielectric_response": {"method": "Perturbation theory in r²SCAN+rVV10 by our DFT code, on a shifted 2×2×2 mesh, with the ions' part from the harmonic modes at Γ. One soft mode can dominate that part in a cell.", "known_error": "These weren't themselves checked against measurements. In 356 oxide cells both constants were a median 2% above those of a method in VASP, whose static constant erred by about 25% against measured oxides. That one was 1.6 to 1.8 times too high for five of nine films with much La or Zr, and only 0.4 to 0.6 of the four highest measured constants, those of Nb₂O₅, SrTa₂O₆, LaLuO₃ and a bismuth borate.", "electronic_dielectric_constant": 2.91, "static_dielectric_constant": 9.4, "mean_born_charges_e": {"Al": 2.79, "O": -1.87, "Si": 3.2, "Y": 3.64}}, "run_times": ["r²SCAN+rVV10 relaxation, perturbation theory with a field and Allen–Feldman sums in our DFT code (104 atoms): 454 s on 16 vCPUs (AMD EPYC)."]}